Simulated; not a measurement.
{"formula": "Ba11Ta6S26", "space_group": "P1", "property": "band gap", "method": {"name": "HSE06, without phonons or spin–orbit coupling, but for the values that name the coupling", "program": "dft", "known_error": "In our tests on 150 semiconductors to which it gave 1 to 4 eV, HSE06 missed the measured gap by 0.3 eV on average, and was up to about 1 eV too narrow in ionic ones."}, "notes": ["The change that spin–orbit coupling makes to the gap is from HSE06 made self-consistent with it."], "values": {"band_gap_eV": 1.4, "gap_type": "direct", "valence_top_at": "Γ", "conduction_bottom_at": "Γ", "least_direct_gap_eV": 1.4, "band_gap_with_spin_orbit_eV": 1.39, "least_direct_gap_with_spin_orbit_eV": 1.39}, "structure": {"cell": {"a": 6.818, "b": 11.958, "c": 14.323, "alpha": 97.41, "beta": 102.66, "gamma": 90.5}, "sites": [["Ba", "1a", 0, 0, 0], ["Ba", "1a", 0.019, 0.7003, 0.2077], ["Ba", "1a", 0.1018, 0.3572, 0.2148], ["Ba", "1a", 0.2034, 0.0632, 0.418], ["Ba", "1a", 0.2986, 0.4274, 0.5978], ["Ba", "1a", 0.4172, 0.1315, 0.8153], ["Ba", "1a", 0.5058, 0.4904, 0.003], ["Ba", "1a", 0.6066, 0.1599, 0.2045], ["Ba", "1a", 0.7152, 0.5562, 0.4205], ["Ba", "1a", 0.7844, 0.921, 0.5958], ["Ba", "1a", 0.9052, 0.628, 0.8088], ["Ta", "1a", 0.233, 0.7346, 0.4769], ["Ta", "1a", 0.3605, 0.7881, 0.714], ["Ta", "1a", 0.4774, 0.8101, 0.954], ["Ta", "1a", 0.7288, 0.2317, 0.4788], ["Ta", "1a", 0.8777, 0.2835, 0.7114], ["Ta", "1a", 0.9726, 0.3194, 0.9443], ["S", "1a", 0.0276, 0.5038, 0.0224], ["S", "1a", 0.0645, 0.6708, 0.612], ["S", "1a", 0.0563, 0.1808, 0.6057], ["S", "1a", 0.0862, 0.0938, 0.2097], ["S", "1a", 0.1652, 0.384, 0.8099], ["S", "1a", 0.1712, 0.8688, 0.8272], ["S", "1a", 0.2093, 0.5561, 0.3907], ["S", "1a", 0.2762, 0.9247, 0.6057], ["S", "1a", 0.2744, 0.2515, 0.0225], ["S", "1a", 0.3251, 0.7509, 0.0628], ["S", "1a", 0.417, 0.8192, 0.3888], ["S", "1a", 0.4181, 0.6396, 0.8247], ["S", "1a", 0.4479, 0.3046, 0.3916], ["S", "1a", 0.5146, 1.0032, 0.0064], ["S", "1a", 0.5404, 0.6806, 0.6015], ["S", "1a", 0.5647, 0.1758, 0.6094], ["S", "1a", 0.6611, 0.8828, 0.8004], ["S", "1a", 0.6715, 0.3764, 0.8186], ["S", "1a", 0.7082, 0.4952, 0.211], ["S", "1a", 0.7034, 0.0514, 0.3988], ["S", "1a", 0.7657, 0.2515, 0.0296], ["S", "1a", 0.791, 0.4235, 0.6054], ["S", "1a", 0.8048, 0.7564, 0.0062], ["S", "1a", 0.9187, 0.7969, 0.406], ["S", "1a", 0.9205, 0.1378, 0.8187], ["S", "1a", 0.9579, 0.3097, 0.4053]], "relaxed_in": "r²SCAN+rVV10", "starting_structure": "a calculated one from the Alexandria database"}, "ground_state": {"method": "r²SCAN+rVV10", "program": "dft", "energy_above_hull_meV_per_atom": 22, "band_gap_eV": 0.92, "band_gap_with_spin_orbit_eV": 0.91, "magnetic_order": "none"}, "run_times": {"this_property": ["HSE06 single point with band energies (43 atoms, 4 k-points, bands at 6 k-points): 65 s on 32 vCPUs (AMD EPYC).", "HSE06 single point, 2 runs (43 atoms, 4 k-points): 30 to 34 s each on 32 vCPUs (AMD EPYC).", "HSE06+SOC single point (43 atoms, 4 k-points): 2.6 min on 32 vCPUs (AMD EPYC).", "Together these used 2.5 vCPU-hours."]}}